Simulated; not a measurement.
{"formula": "Sc3ZnC2", "space_group": "P6_3/mmc", "property": "relaxed structure and formation energy", "method": {"name": "r²SCAN", "program": "dft", "known_error": "On alloys and other crystals with few anions or none in our tests, it missed measured formation enthalpies by 0.05 eV per atom and volumes by 1.5% on average. Its competing phases and elements may have used any of our builds. Put on one zero, their energies agreed within 0.13 meV per atom in nine of ten, but about one magnetic run in fifty ended in another state."}, "notes": ["A learned potential took the relaxation's first steps, and DFT finished it. No distortion of lower symmetry was looked for, except any that an order of spins or orbitals brings, so the crystal may be unstable against one.", "The hull is built from a list of measured and predicted phases of these elements, in the same method. Most of those were relaxed by a learned potential and then loosely by DFT, which in a few left the potential's cell as it was.", "In our tests the cohesive energies of 22 transition metals missed by 0.4 eV per atom on average, and a compound carries its elements' errors in proportion.", "The states at the Fermi level are averaged over about 0.1 eV.", "A label such as Sc1 counts that element's sites, in the structure's order.", "The formation energy is relative to hcp Sc (ferromagnetic in r²SCAN, unlike the real metal; the moments lower that metal by about 40 meV per Sc atom), hcp Zn and graphite.", "Our list of phases has no other structure of this formula, so none was compared."], "caution": "Some of these results are doubtful; see the notes after them.", "structure": {"cell": {"a": 3.373, "c": 19.318}, "sites": [["Sc", "2a", 0, 0, 0], ["Sc", "4f", "1/3", "2/3", 0.1285], ["Zn", "2b", 0, 0, 0.25], ["C", "4f", "1/3", "2/3", 0.5746]], "relaxed_in": "r²SCAN", "before_relaxation": {"source": "a calculated one from the Open Quantum Materials Database", "space_group": "P6_3/mmc", "cell": {"a": 3.363, "c": 19.657}, "sites": [["Sc", "2a", 0, 0, 0], ["Sc", "4f", "1/3", "2/3", 0.127], ["Zn", "2b", 0, 0, 0.25], ["C", "4f", "1/3", "2/3", 0.5735]]}}, "values": {"formation_energy_eV_per_atom": -0.468, "energy_above_hull_meV_per_atom": 132, "cohesive_energy_eV_per_atom": 5.27, "band_gap_eV": 0.0, "states_at_fermi_level_per_eV_per_atom": 0.58, "unenhanced_sommerfeld_coefficient_mJ_per_K2_per_mol_of_atoms": 1.37, "density_g_per_cm3": 3.91, "volume_Å3_per_atom": 15.86, "magnetic_order": "ferromagnetic", "kind_of_order_is_decided_in_this_method": false, "net_moment_μB_per_formula_unit": 0.31, "dimensions_of_bonding": 3, "is_polar": false, "nearest_neighbours_Å": {"Sc–C": 2.21, "Sc–Zn": 3.05}, "neighbours": {"Sc1": "6 C at 2.42 Å and 12 Sc (6 at 3.16 and 6 at 3.37 Å) [ScC₆ octahedron]", "Sc2": "3 C at 2.21 Å, 3 Zn at 3.05 Å and 9 Sc (3 at 3.16 and 6 at 3.37 Å)", "Zn": "6 Sc at 3.05 Å", "C": "6 Sc (3 at 2.21 and 3 at 2.42 Å) [CSc₆ octahedron, angles 86 to 100°]"}, "shortest_distances_of_other_pairs_Å": {"Zn–Zn": 3.37}, "lowest_mixture_of_other_formulas": [{"formula": "Sc4C3", "space_group": "I-43d", "share_of_atoms": 0.489, "formation_energy_eV_per_atom": -0.641, "structure_is_from": "the Materials Project"}, {"formula": "Sc3Zn3C", "space_group": "Fd-3m", "share_of_atoms": 0.389, "formation_energy_eV_per_atom": -0.561, "structure_is_from": "Alexandria"}, {"formula": "Sc15C19", "space_group": "P4/mnc", "share_of_atoms": 0.122, "formation_energy_eV_per_atom": -0.563, "structure_is_from": "the Materials Project"}], "energy_above_that_mixture_meV_per_atom": 132}, "notes_on_the_results": {"notes": ["Through its 6 C, Sc1 shares edges with 12 Sc, and corners with 6 Sc (Sc–C–Sc 172°). Through its 3 C, Sc2 shares edges with 3 Sc, and corners with 9 Sc (Sc–C–Sc 100 to 172°). That count leaves out Zn.", "The magnetic order is undecided, since the lowest states are too close to rank with confidence. DFT often gives a metal weak moments that the real one lacks, so this one's may not be real."]}, "run_times": {"relaxation_and_ground_state": ["The learned potential PET-MAD, first guess at the structure, which DFT may not use (12 atoms): 14 s on 4 vCPUs (AMD EPYC).", "r²SCAN single point, 7 runs (12 atoms): from 14 s (288 k-points, light settings) to 35 s (288 k-points, spin-polarised, light settings) on 4 vCPUs (Intel Xeon), summing to 2.9 min.", "r²SCAN single point, 3 runs (spin-polarised): from 9 s (12 atoms, 675 k-points) to 37 s (24 atoms, 144 k-points, light settings) on 16 vCPUs, summing to 77 s.", "r²SCAN relaxation, 2 runs (12 atoms, 242 k-points): 12 s (9 steps) and 15 s (spin-polarised, 8 steps) on 16 vCPUs.", "r²SCAN single point with band energies (12 atoms, 675 k-points, bands at 135 k-points, spin-polarised): 27 s on 16 vCPUs (Intel Xeon).", "Together these used 47 vCPU-minutes."]}}